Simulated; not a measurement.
{"formula": "TlYSeS", "space_group": "P6_3mc", "property": "refractive index and optical absorption", "method": {"name": "r²SCAN+rVV10 by independent particles, moved to HSE06's gap, without excitons, local fields, phonons or spin–orbit coupling", "program": "dft", "known_error": "In our tests on 54 crystals with direct gaps over 1.2 eV, it missed the refractive index measured below the gap by 3% on average, while Abbe numbers were about a quarter too high, and absorption near the edge was often only half the measured."}, "notes": ["If p, d or f levels of Tl form a band edge, spin–orbit coupling mixes them, which can brighten a weak or forbidden transition, though not one that parity forbids.", "The onsets share the error of HSE06's gap. In our tests on 56 compounds of Tl, Pb or Bi, HSE06 without spin–orbit coupling missed the measured gap by 0.5 eV on average, and was usually too wide.", "The remaining notes are on the crystal's structure and ground state.", "The gap in r²SCAN+rVV10 is typically 20 to 30% too narrow, by our tests.", "With spin–orbit coupling a gap in r²SCAN+rVV10 is usually too narrow, so it needn't be nearer the real one than the gap without."], "caution": "Some of these results are doubtful; see the notes after them.", "structure": {"cell": {"a": 4.057, "c": 15.222}, "sites": [["Tl", "2b", "1/3", "2/3", 0], ["Y", "2a", 0, 0, 0.2448], ["Se", "2b", "1/3", "2/3", 0.3537], ["S", "2b", "1/3", "2/3", 0.651]], "relaxed_in": "r²SCAN+rVV10", "starting_structure": "a calculated one from the Open Quantum Materials Database"}, "values": {"refractive_index_at_long_wavelengths": 2.64, "electronic_permittivity": 6.98, "refractive_index_at_589_nm": 2.85, "refractive_index_at_589_nm_by_polarisation": {"across c": 2.81, "along c": 2.93}, "birefringence_at_long_wavelengths": 0.093, "birefringence_at_589_nm": 0.112, "abbe_number": null, "onset_of_direct_absorption_at_1_per_μm_eV": 3.23, "onset_above_band_gap_eV": 1.33, "onset_of_direct_absorption_at_10_per_μm_eV": 3.59, "direct_absorption_at_589_nm_per_μm": 0, "efficiency_of_an_ideal_solar_cell_0.5_μm_thick_by_direct_absorption_percent": 1.5}, "ground_state": {"method": "r²SCAN+rVV10", "program": "dft", "energy_above_hull_meV_per_atom": 5, "magnetic_order": "none"}, "notes_on_the_results": {"notes": ["Every transition is moved up by 0.38 eV, which makes the least direct gap 3.11 eV, as in HSE06. The band gap in HSE06 is 1.90 eV, and without phonons nothing is absorbed between the two.", "The transition across r²SCAN+rVV10's least direct gap, at M, is weak: its Kane energy 2|p|²/m is 0.04 eV, as a mean over polarisations (0.00 across c and 0.12 along c). The first transition at that point whose mean Kane energy is 1 eV or more lies 0.47 eV higher.", "The polarisations' onsets lie close together: their spread, from where one reaches 1 per μm to where all do, is 0.02 eV.", "Up to 10 eV, the mean ε₂, smoothed by 0.1 eV, has peaks of 16 at 4.2 eV and 13 at 5.5 eV.", "The mean index rises by 0.1836 from 656 to 486 nm, for an Abbe number of 10.1, which doesn't count, since with phonons the crystal would absorb some of that light across its indirect gap.", "Sunlight (AM1.5G) offers 17.1 mA/cm² above the band gap of 1.90 eV, of which a film 500 nm thick on a mirror, with no reflection at its front, absorbs 1.0 by direct transitions. With only the radiative loss of a perfect absorber with that gap, a film's efficiency would be 1.5%. With so indirect a gap a real film also absorbs with a phonon's help, as silicon does, and could be far more efficient.", "Spin–orbit coupling, which is left out, narrows the least direct gap by 0.13 eV, and may move the onsets by as much."]}, "run_times": {"this_property": ["HSE06 single point (8 atoms, 72 k-points): 17 s on 16 vCPUs (Intel Xeon).", "r²SCAN+rVV10 single point with independent-particle optics (8 atoms, 98 k-points, 96 bands, k·p interpolation between the k-points): 36 s on 4 vCPUs (AMD EPYC).", "r²SCAN+rVV10 single point with independent-particle optics (8 atoms, 98 k-points, 1 k-point for the optics, 28 empty bands): 20 s on 4 vCPUs (AMD EPYC).", "Together these used 8.3 vCPU-minutes."]}}